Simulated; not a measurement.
{"formula": "TlCuF3", "space_group": "I4/mcm", "property": "band gap", "method": {"name": "HSE06, without phonons or spin–orbit coupling, but for the values that name the coupling", "program": "dft", "known_error": "In our tests on 44 magnetic insulators of 3d metals, HSE06 missed the measured gap, mostly an edge of absorption, by 0.7 eV on average, and was usually too wide."}, "notes": ["Whether the gap is direct is judged in the zone of the magnetic cell, which is twice as large as the crystal's primitive cell and folds its bands.", "Excitations within a partly filled d shell can absorb light far below this gap.", "That is with the moments along c, and is only an estimate, since a magnet's band edges may be other states in the two methods.", "The remaining notes are on the crystal's structure and ground state.", "r²SCAN can choose the wrong magnetic order, or give one to a crystal that really has none."], "structure": {"cell": {"a": 6.064, "c": 7.828}, "sites": [["Tl", "4a", 0, 0, 0.25], ["Cu", "4d", 0, 0.5, 0], ["F", "4b", 0, 0.5, 0.25], ["F", "8h", 0.2191, 0.7191, 0]], "relaxed_in": "r²SCAN", "starting_structure": "a calculated one from the Alexandria database"}, "values": {"band_gap_eV": 3.66, "gap_type": "indirect", "least_direct_gap_eV": 3.74, "band_gap_with_spin_orbit_eV": 3.65, "sizes_of_the_largest_moments_within_atomic_spheres_μB": {"Cu": 0.81}}, "ground_state": {"method": "r²SCAN", "program": "dft", "energy_above_hull_meV_per_atom": 0, "band_gap_eV": 1.61, "band_gap_with_spin_orbit_eV": 1.6, "magnetic_order": "antiferromagnetic"}, "notes_on_the_results": {"notes": ["The gap with spin–orbit coupling is HSE06's, less the 0.01 eV that the coupling takes from the gap in r²SCAN on this structure."]}, "run_times": {"this_property": ["HSE06 single point with band energies (20 atoms, 32 k-points, bands at 2 k-points, spin-polarised): 55 s on 16 vCPUs (Intel Xeon)."]}}